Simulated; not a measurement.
{"material": "amorphous Sb₁₄Si₁₀Te₆₁Se₁₅", "nominal_atomic_percent": {"Sb": 14.0, "Se": 15.0, "Si": 10.0, "Te": 61.0}, "how_its_cells_were_made": "A learned potential (a NEP) cooled 6 melts of about 100 atoms (starting temperature 1200 K) at 0.7 K/ps, under 0.3 GPa, and another, PET-MAD, annealed them. VASP, in r²SCAN+rVV10 without spin, then relaxed each glass's atoms and volume at 0 K. The melts were cooled under a load, which was chosen to bring six trial glasses near their measured densities. So fast a quench leaves more disorder than a real glass has, and the composition may really crystallise or unmix.", "cell": "Number 5 of 6. One cell's values scatter about the glass's.", "atoms_in_the_cell": {"Sb": 14, "Se": 15, "Si": 10, "Te": 61}, "structure": {"method": "A learned potential's quench, last relaxed in r²SCAN+rVV10 by our DFT code.", "cubic_cell_side_angstrom": 15.125, "positions_angstrom": {"Sb": [[14.01, 10.13, 9.93], [10.94, 7.22, 8.98], [7.1, 10.66, 3.96], [0.26, 8.33, 1.64], [10.99, 0.92, 0.47], [3.59, 8.75, 10.67], [3.21, 0.35, 0.76], [11.06, 6.14, 2.29], [9.52, 12.32, 0.1], [14.38, 6.76, 4.91], [0.3, 5.94, 13.28], [1.45, 11.37, 14.16], [1.38, 9.88, 6.86], [9.47, 10.45, 7.0]], "Se": [[2.39, 13.86, 2.93], [1.6, 5.93, 8.34], [14.14, 6.41, 11.0], [1.37, 8.3, 4.44], [6.55, 7.12, 2.88], [9.7, 11.36, 4.59], [13.05, 12.93, 4.42], [1.72, 4.08, 11.68], [7.65, 10.48, 1.24], [9.01, 4.38, 1.98], [9.24, 7.43, 0.01], [11.61, 5.21, 4.73], [9.72, 8.1, 3.54], [13.2, 8.3, 3.17], [1.66, 10.44, 9.6]], "Si": [[4.73, 6.71, 1.55], [12.47, 13.02, 6.64], [12.97, 3.57, 3.86], [7.75, 6.07, 1.21], [13.4, 15.09, 3.81], [3.37, 4.47, 8.5], [0.43, 4.92, 10.04], [4.25, 12.66, 2.51], [5.5, 2.53, 6.13], [9.5, 9.16, 1.54]], "Te": [[11.24, 4.66, 13.2], [13.89, 14.86, 1.38], [8.59, 7.01, 11.33], [0.3, 11.13, 1.59], [13.58, 4.24, 1.5], [9.33, 3.07, 7.16], [12.85, 10.56, 7.04], [14.1, 14.31, 8.09], [7.56, 3.13, 11.85], [5.26, 1.62, 2.33], [0.04, 3.45, 5.16], [6.31, 13.34, 3.83], [10.99, 9.96, 10.01], [2.43, 12.4, 5.97], [0.71, 2.17, 1.1], [1.65, 14.17, 11.22], [13.37, 1.54, 10.99], [13.35, 12.87, 10.43], [13.5, 8.1, 14.31], [0.17, 0.65, 5.34], [9.96, 13.81, 6.72], [9.66, 13.95, 11.72], [11.51, 10.56, 1.11], [9.65, 0.73, 8.63], [9.22, 7.56, 6.86], [8.27, 1.64, 14.47], [6.6, 11.08, 7.06], [4.03, 10.25, 3.31], [3.86, 1.24, 4.72], [2.51, 2.06, 8.52], [11.64, 13.94, 13.7], [3.74, 8.95, 0.78], [7.25, 10.82, 11.94], [10.07, 9.42, 12.53], [2.96, 5.32, 2.7], [4.47, 12.91, 15.12], [10.21, 3.19, 11.11], [9.57, 14.29, 2.14], [13.61, 7.21, 7.66], [4.37, 11.26, 11.7], [7.74, 2.25, 5.07], [11.51, 1.55, 4.23], [4.48, 5.0, 10.77], [7.54, 14.3, 13.48], [5.47, 1.67, 8.53], [13.42, 2.85, 13.37], [2.49, 4.18, 0.24], [4.31, 14.77, 11.81], [13.94, 10.53, 13.02], [6.33, 8.26, 12.47], [0.68, 14.1, 13.8], [4.84, 4.97, 6.5], [3.72, 8.26, 6.48], [7.1, 5.05, 9.69], [4.2, 1.8, 13.48], [2.28, 7.99, 13.22], [6.02, 14.01, 8.09], [5.71, 8.82, 8.38], [14.54, 2.95, 8.79], [3.56, 12.84, 8.54], [5.84, 5.37, 14.82]]}}, "density": {"method": "The volume that VASP's r²SCAN+rVV10 gave after the learned potential's quench.", "known_error": "It was about 4% under the measured density in 32 chalcogenide glasses and films.", "g_per_cm3": 5.26}, "thermal_conductivity": {"method": "Calculated by the harmonic theory of Allen and Feldman, in r²SCAN+rVV10 without spin, by our plane-wave PAW DFT code. That relaxed the cell's atoms again at its volume, to 0.003 eV/Å, and found its force constants by perturbation theory, at 300 eV and Γ. They were interpolated to 4×4×4 wavevectors. The long-ranged forces of the Born charges are left out in this cell, where the filled and empty levels at that k-point, which may be a defect's, lie within 0.5 eV, and the levels there are smeared by 0.05 eV. A mode's diffusivity sums its couplings to the others by the heat flux, and we gave that sum's delta function a Gaussian's standard deviation of 0.29 meV, which is four spacings of the lower half of the modes. The modes have Bose–Einstein statistics, and the structure is frozen at every temperature. Anharmonicity, the long free paths of sound waves, any electrons' heat and a film's interfaces are left out.", "known_error": "It usually reads low, and it failed its check on changes. For about 35 chalcogenide glasses and films at room temperature, it gave a median of about 0.75 of the measured value, and 0.6 to 1.15 for eight in ten. Most bulk selenides read about 0.7, as did Ge₂Sb₂Te₅, the best-measured film, while one laboratory's films and two Te-rich glasses mostly read high. It followed the changes among bulk Ge–Ga–Se glasses, but among like tellurides it did worse than assuming none. Other temperatures are unchecked, and many such glasses soften or crystallise below 600 K.", "cautions": ["Some of these results are doubtful; see the notes after them."], "at_300_k_w_per_m_k": 0.137, "along_x_y_and_z_at_300_k_w_per_m_k": [0.159, 0.126, 0.124], "by_temperature_w_per_m_k": {"100 K": 0.129, "150 K": 0.133, "200 K": 0.135, "250 K": 0.136, "300 K": 0.137, "400 K": 0.137, "500 K": 0.137, "600 K": 0.137}, "notes_on_the_results": {"cautions": ["In this cell, some interpolated modes away from Γ are imaginary, and are left out."]}}, "run_times": ["r²SCAN+rVV10 relaxation, perturbation theory and Allen–Feldman sums in our DFT code (100 atoms): 2,859 s on 16 vCPUs (AMD EPYC)."]}